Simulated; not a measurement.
{"formula": "Sr3Sn2O7", "space_group": "Cmcm", "property": "Bader charges", "method": {"name": "r²SCAN, with Bader's analysis of the density", "program": "our DFT code", "known_error": "In our tests on over 100 crystals, our DFT code's and VASP's mean charges of an element differed by 0.01 e in the median, and by about 0.3 e at most, in perchlorates, where our DFT code's match a calculation with all the electrons."}, "notes": ["A Bader charge is not an oxidation state: in a salt it's usually smaller, and in an alloy it also counts how the atoms share the space.", "Our own script averages the atoms' charges, and gives any maximum of the density on a bond between two like atoms of a non-metal or metalloid to those atoms.", "The values leave out spin–orbit coupling.", "The remaining notes are on the crystal's structure and ground state.", "The gap in r²SCAN is typically 20 to 30% too narrow, by our tests."], "values": {"mean_charges_e": {"Sr": 1.61, "Sn": 2.57, "O": -1.42}, "mean_basin_volumes_Å3": {"Sr": 16.8, "Sn": 9.4, "O": 14.4}}, "structure": {"cell": {"a": 20.539, "b": 5.798, "c": 5.722}, "sites": [["Sr", "4c", 0, 0.2468, 0.25], ["Sr", "8g", 0.1868, 0.2388, 0.25], ["Sn", "8g", 0.0985, 0.7489, 0.25], ["O", "4c", 0, 0.6832, 0.25], ["O", "8e", 0.0842, 0, 0], ["O", "8e", 0.3897, 0, 0], ["O", "8g", 0.197, 0.8038, 0.25]], "relaxed_in": "r²SCAN", "starting_structure": "a calculated one from the Materials Project"}, "ground_state": {"method": "r²SCAN", "program": "our DFT code", "energy_above_hull_meV_per_atom": 1, "magnetic_order": "none"}, "run_times": {"this_property": ["Our DFT code, r²SCAN single point with Bader charges (24 atoms, 128 k-points): 10 s on 16 vCPUs (AMD EPYC)."]}}